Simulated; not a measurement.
{"formula": "TlNbB2O6", "space_group": "Pna2_1", "property": "orbital make-up of the electronic states", "method": {"name": "r²SCAN, with Löwdin's projections of the states", "program": "our DFT code", "known_error": "In our tests on 61 crystals, our DFT code and VASP agreed within 0.05 eV on a centre and 1 point on a share nine times in ten, but another choice of orbitals often changes a share by 10 to 60% of itself, and typically moves a centre by 0.1 eV, or by 0.3 for an early metal's d and 0.7 for a metal's p."}, "notes": ["Our DFT code projects the states on free atoms' orbitals, made orthogonal by Löwdin's method, and our own script averages over energy, so counts and shares are approximate.", "A shell's centre is the mean energy of the middle 80% of its filled states, over all its element's atoms, and its marks are the means around their 10% and 90% points. Its count includes its share of the bonds, so a formally empty shell has one too.", "What a shell has below the lowest energy that is counted, as in the 2s bands of N, O and F, is left out, so its count can be short.", "Energies are from the valence-band top, and states are counted down to −12 eV, or −17 for Tl 6s. A shell may have gaps between its marks, so its centre is a mean and needn't be a level. Weight in a distant band can pull a mark far out, and the centre too.", "The shares of the highest filled and the lowest empty state are means over any states that are degenerate with them. Those within 0.3 eV can differ, since a flatter band nearby can outweigh that state.", "The rest of the states lies in shells that aren't named, such as most elements' outer s, or in no orbital, as between the atoms. Most metals' empty p shells aren't projected on, so their neighbours' counts and shares take in part of that weight.", "These states are calculated without spin–orbit coupling, which would split Tl 6p.", "The remaining notes are on the crystal's structure and ground state.", "In a wide-gap oxide of Ti, V, Nb, Ta, Mo or W, the gap in r²SCAN is typically 0 to 15% below the measured edge of absorption, by our tests.", "With spin–orbit coupling a gap in r²SCAN is usually too narrow, so it needn't be nearer the real one than the gap without."], "caution": "The crystal's structure or ground state is in some doubt; see the notes after the results.", "structure": {"cell": {"a": 7.796, "b": 7.427, "c": 9.462}, "sites": [["Tl", "4a", -0.0071, 0.236, 0], ["Nb", "4a", 0.1622, 0.2613, 0.3869], ["B", "4a", 0.2128, 0.9212, 0.1742], ["B", "4a", 0.2361, 0.0925, 0.6769], ["O", "4a", 0.0633, 0.692, 0.8874], ["O", "4a", 0.1479, 0.0607, 0.2508], ["O", "4a", 0.1551, 0.0896, 0.5504], ["O", "4a", 0.2149, 0.7534, 0.2411], ["O", "4a", 0.2278, 0.4374, 0.2447], ["O", "4a", 0.2321, 0.4423, 0.5394]], "relaxed_in": "r²SCAN", "starting_structure": "a measured one from the Crystallography Open Database"}, "values": {"filled_shells": {"Tl 6s": {"electrons_per_atom": 1.9, "centre_eV": -2.21, "lower_mark_eV": -4.5, "upper_mark_eV": -0.3}, "Tl 6p": {"electrons_per_atom": 0.4, "centre_eV": -2.44, "lower_mark_eV": -4.8, "upper_mark_eV": -0.7}, "Nb 4d": {"electrons_per_atom": 2.6, "centre_eV": -3.53, "lower_mark_eV": -6.2, "upper_mark_eV": -1.4}, "B 2p": {"electrons_per_atom": 1.0, "centre_eV": -4.55, "lower_mark_eV": -6.9, "upper_mark_eV": -2.2}, "O 2p": {"electrons_per_atom": 4.9, "centre_eV": -2.61, "lower_mark_eV": -6.1, "upper_mark_eV": -0.5}}, "shares_within_0.3_eV_of_the_valence_band_top_percent": {"O 2p": 82, "Tl 6s": 13, "Nb 4d": 1, "Tl 6p": 1, "B 2p": 1, "the rest": 2}, "shares_within_0.3_eV_of_the_conduction_band_bottom_percent": {"Nb 4d": 65, "O 2p": 13, "Tl 6p": 12, "B 2p": 7, "the rest": 3}, "shares_of_the_highest_filled_state_percent": {"O 2p": 76, "Tl 6s": 19, "Nb 4d": 1, "Tl 6p": 1, "B 2p": 1, "the rest": 2}, "shares_of_the_lowest_empty_state_percent": {"Nb 4d": 54, "Tl 6p": 35, "O 2p": 6, "B 2p": 2, "the rest": 4}}, "ground_state": {"method": "r²SCAN", "program": "our DFT code", "energy_above_hull_meV_per_atom": 0, "magnetic_order": "none"}, "notes_on_the_results": {"notes": ["The remaining notes are on the crystal's structure and ground state.", "The ground state's band edges weren't searched for again with spin–orbit coupling, so its gap with that may be too wide."]}, "run_times": {"this_property": ["Our DFT code, r²SCAN single point with density of states (40 atoms, 48 k-points, 336-point k-mesh for the density of states): 2.1 min on 16 vCPUs (AMD EPYC)."]}}